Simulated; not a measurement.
{"formula": "Li3Y3TiS8", "space_group": "R-3m", "property": "effective masses", "method": {"name": "r²SCAN without spin–orbit coupling or phonons, as the bare bands' conductivity masses, averaged over each edge's carriers at 300 K", "program": "The DFT code and BoltzTraP2 26.3.1", "known_error": "In our tests against HSE06 with spin–orbit coupling, r²SCAN's mean masses were 8% off for the electrons of 12 semiconductors and 13% off for the holes of nine, which were mostly too light."}, "notes": ["A carrier's mass is the harmonic mean over directions.", "The distance to the next band is the least at one k-point, among the states within 0.1 eV of the edge.", "Coordinates of k are in the reciprocal axes of the conventional cell.", "The remaining notes are on the crystal's structure and ground state.", "The gap in r²SCAN is typically 20 to 30% too narrow, by our tests."], "structure": {"cell": {"a": 7.682, "c": 18.365}, "sites": [["Li", "9d", 0.5, 0, 0.5], ["Y", "9e", 0.5, 0, 0], ["Ti", "3a", 0, 0, 0], ["S", "6c", 0, 0, 0.2491], ["S", "18h", 0.152, 0.848, 0.0783]], "relaxed_in": "r²SCAN", "starting_structure": "a calculated one from the Alexandria database"}, "values": {"electron_mass_mₑ": 1.7, "electron_masses_by_direction_mₑ": {"in the ab plane": 1.2, "along c": 6.0}, "electron_density_of_states_mass_mₑ": 2.1, "effective_density_of_conduction_states_at_300_K_per_cm3": 7.5e+19, "conduction_bottom_at": "Γ", "distance_to_the_next_conduction_band_eV": 0.03, "hole_mass_mₑ": 1.1, "hole_masses_by_direction_mₑ": {"in the ab plane": 2.3, "along c": 0.52}, "hole_density_of_states_mass_mₑ": 3.3, "effective_density_of_valence_states_at_300_K_per_cm3": 1.5e+20, "valence_top_at": "near k = (0.14, 0.07, 0.02)", "distance_to_the_next_valence_band_eV": 0.02}, "ground_state": {"method": "r²SCAN", "program": "dft", "energy_above_hull_meV_per_atom": 19, "magnetic_order": "none"}, "run_times": {"this_property": ["r²SCAN single point with band energies, 2 runs (15 atoms, 3×3×3 k-mesh): 10 s (bands at 1 k-point) and 12 s (bands at 32 k-points) on 4 vCPUs (Intel Xeon).", "r²SCAN single point with band energies, 5 runs (15 atoms, 3×3×3 k-mesh): from 6 s (bands at 54 k-points) to 17 s (bands at 320 k-points) on 16 vCPUs (Intel Xeon), summing to 56 s.", "BoltzTraP2, band interpolation and Boltzmann transport (15 atoms, 6 bands, 496 irreducible k-points): 18 s on 4 vCPUs (AMD EPYC).", "Together these used 18 vCPU-minutes."]}}